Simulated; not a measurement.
{"title": "Selective deposition: the packing of a layer of Hthd [2,2,6,6-tetramethyl-3,5-heptanedione (enol)] on bare Ru(0001)", "series": [{"series": "Selective deposition: a layer of Hthd [2,2,6,6-tetramethyl-3,5-heptanedione (enol)] on each surface", "what_changes": "the surface"}, {"series": "Selective deposition: a layer of each inhibitor on bare Ru(0001)", "what_changes": "the inhibitor"}], "layer": "a layer of C₁₁H₁₉O₂ from Hthd, held by C–Ru and O–Ru bonds", "equation": "Hthd → C₁₁H₁₉O₂* + ½ H₂", "notation": "A star marks what is bound to the surface.", "method": {"slab": "The slab was cut from the bulk crystal, with 4 atomic layers. The lowest 2 are held at the bulk's places. Its pattern was then repeated in a wider cell. For this record DFT relaxed all but the 50 held atoms of the slab's 100 (Ru₁₀₀), in a periodic cell of 13.49 by 13.49 Å at 120° (1.57 nm²) that is 27.5 Å high.", "dft": "Plane-wave PAW DFT, with a cutoff of 540 eV (around which the plane waves fade out), a 2×2 mesh of k-points shifted from Γ by 0.5 and 0.5 of a step, Gaussian smearing of 0.2 eV and a dipole correction. Each gas is one molecule in a box, at the same cutoff. Structures were converged on r²SCAN+rVV10's own forces, nearly always to 0.04 eV/Å, and to 0.1 unless a doubt says otherwise, by our optimiser, in which a learned potential only chooses the next point. Each energy is then a single point with a search for lower electronic states, magnetic ones included. The values in optB88-vdW, rev-vdW-DF2 and RPBE are such single points on r²SCAN+rVV10's structures, and not those methods' own minima or saddles. RPBE has no dispersion term, so can put a state that dispersion binds, as it does a large adsorbed molecule, far too high.", "form": "Its form is the product of a first reaction on the clean face: scission of its O–H bond. Our rule on r²SCAN+rVV10's rates picked it as the likeliest to last, of the forms that were calculated. The hydrogen that it leaves on the face is taken to go as H₂, with no barrier calculated. The fragment may well go on to lose more, which this layer leaves out.", "search": "Molecules were added one at a time, from 405 starts in all, which the potential PET-MAD (PET-MAD-S 1.6, learned from r²SCAN without spin), with D3(BJ) added, relaxed and ranked. The molecules could change their sites, and evenly spaced starts were tried too. The best were also annealed from 450 K with a second learned potential. At each listed coverage DFT took a few steps from the best few of each search, and relaxed the lowest. A lower packing may exist.", "lower_forms": "In r²SCAN+rVV10, the search for a precursor's reactions on this layer found the layer with a hole 0.27 eV lower. In r²SCAN+rVV10, the search for a molecule's loss from this layer found the cell with 3 molecules 0.09 eV lower. DFT relaxed each such form, in which molecules or protons have moved. The energies below are the lowest forms', but the structures, their other properties and the run times are the first search's. RPBE wasn't run on all those forms, so some energies lack it."}, "known_errors": ["This method's transition states missed our check against measurements: r²SCAN+rVV10 put 18 of 19, mostly of small molecules on silicon and metals, lower against the gas than experiments do, and was off by 0.38 eV on average (76% of their mean size, or 3.7 decades in a rate at 250 °C), and rev-vdW-DF2 by 0.30 eV (59%). A second check judged r²SCAN+rVV10's mean errors by pass marks that we fixed beforehand. Its measurements are mostly of small molecules, and its desorptions mostly of weakly bound ones, near 200 K. The 55 free-energy barriers to desorption from metals were 22% off, mostly too high, which passes, but is no better than guessing one value for all (rev-vdW-DF2 was 30% off, mostly too low, and misses). Without Au and Ag r²SCAN+rVV10's error is 32%, which would miss. The 31 on bare oxides and graphite were 18% off, which passes (rev-vdW-DF2 was 29% off, and misses). The 20 prefactors of desorption were 1.5 decades off, mostly too high, which only just passes, but is no better than guessing one value for all. The 16 free-energy barriers to a first reaction on metals were 26% off, mostly too low, which misses (rev-vdW-DF2 was 26% off, mostly too low, and misses). The 14 free-energy barriers to a layer's decomposition on metals were 51% off, mostly too high, which misses, and is no better than guessing one value for all (rev-vdW-DF2 was 50% off, and misses). The worst was four times too high, in a perfect layer that left its fragments no free site, and 3 more layers gave no value. The 10 chances that a precursor reacts at a collision were 4.2 decades off, too high in 8, which misses, and is no better than guessing one value for all (rev-vdW-DF2 was 4.0 decades off, too high in 8, and misses). About half of those references are our estimates from the dose that saturates a face, whereas the calculation is for its best site. The 12 chances that H₂ or CH₄ reacts at a collision with a metal were 1.6 decades off, too high in 12, which passes (rev-vdW-DF2 was 1.0 decades off, too high in 10, and passes). The 43 full layers' densities were 27% off, which misses. On metals the outcome was right for 42 of 43 molecules that react on heating, and 18 of 27 that leave whole, which misses. Another 5 of its slowest cases hadn't ended. No rate was checked for a precursor of Mo, Ru or Hf, on a native oxide, or for any precursor on a layer.", "Of 30 random early layers that were searched again, twice as hard and from another seed, 28 (nine on conductors) were compared in r²SCAN+rVV10, as the other two had since been given another form. The full layer's count changed in 10 (36%), by one molecule in seven and by two in three, so its density is rough. At the same coverage the mean energy of adding moved by 0.05 eV on average (4% of its mean size), either way. The first molecule's moved by over 0.1 eV in five, and by 0.69 eV (32%) at most.", "Every molecule takes one form, that of the first on the clean face, and counts only if it lies about as close to the face as that. Later reactions, such as further bonds to the face or cross-links, are left out, as are the barriers to adding each molecule. The cell holds a whole number of molecules, so the density comes in steps of 0.63 per nm². A real layer has disorder and gaps that so small a cell can't show.", "Energies are electronic ones, extrapolated to no smearing, with no zero-point, thermal or entropy terms and no spin–orbit coupling. They hold for this slab and coverage, and the slab's size wasn't varied for this case.", "These are calculated steps on ideal slabs, and no forecast of whether or where a film grows, even where the methods agree. A rule that we built on such steps called 22 of 50 published cases of selective deposition rightly (44%), where always saying “no selectivity” gets 25."], "coverages": {"about": "An energy of adding is the equation's, for each molecule that was added since the row before, and is negative where that is favourable. Heights are those of each molecule's top atom above the clean face's four highest heavy atoms. The hidden share and the widest opening (a circle's diameter) are of the molecules' van der Waals spheres, seen from straight above. The spacing is the mean distance to the nearest molecule's foot. Charges are Bader's, for each molecule's largest fragment. All but the energies are r²SCAN+rVV10's.", "in_order": [{"molecules": 0, "per_nm2": 0.0, "dipole_e_Å": 0.04, "work_function_eV": 5.14}, {"molecules": 1, "per_nm2": 0.6, "energy_of_adding_eV": {"r²SCAN+rVV10": -2.43, "rev-vdW-DF2": -1.93, "optB88-vdW": -1.91, "RPBE": 1.03}, "bonds_to_the_face": {"C–Ru": {"for_each_molecule": 4.0, "mean_Å": 2.3}, "O–Ru": {"for_each_molecule": 4.0, "mean_Å": 2.17}}, "heights_Å": [5.2], "spacing_Å": 13.5, "hidden_share": 0.37, "widest_opening_Å": 7.2, "charge_e": -1.14, "dipole_e_Å": 0.9, "work_function_eV": 4.14}, {"molecules": 2, "per_nm2": 1.3, "bonds_to_the_face": {"C–Ru": {"for_each_molecule": 3.0, "mean_Å": 2.25}, "O–Ru": {"for_each_molecule": 3.0, "mean_Å": 2.12}}, "heights_Å": [5.3, 5.7], "spacing_Å": 4.6, "hidden_share": 0.71, "widest_opening_Å": 3.9, "charge_e": -1.03, "dipole_e_Å": 1.33, "work_function_eV": 3.62}, {"molecules": 3, "per_nm2": 1.9, "is": "the full layer", "energy_of_adding": "In r²SCAN+rVV10 it's -0.46 eV between the first search's packings, and -0.55 between the lowest forms found. What lowered one of the two cells may lower the other too, so it probably lies between those.", "bonds_to_the_face": {"O–Ru": {"for_each_molecule": 2.0, "mean_Å": 2.11}, "C–Ru": {"for_each_molecule": 2.0, "mean_Å": 2.19}}, "heights_Å": [5.7, 5.8, 5.8], "spacing_Å": 5.9, "hidden_share": 0.95, "widest_opening_Å": 2.0, "charge_e": -0.88, "dipole_e_Å": 1.6, "work_function_eV": 3.29}, {"molecules": 4, "per_nm2": 2.5, "is": "one more than the full layer", "bonds_to_the_face": {"O–Ru": {"for_each_molecule": 1.8, "mean_Å": 2.15}, "C–Ru": {"for_each_molecule": 0.8, "mean_Å": 2.23}}, "heights_Å": [5.4, 7.8, 7.8, 8.3], "spacing_Å": 5.0, "hidden_share": 0.99, "widest_opening_Å": 0.4, "charge_e": -0.8, "dipole_e_Å": 1.13, "work_function_eV": 3.8}]}, "full_layer": {"criterion": "By our own criterion the layer is full once further molecules would each gain over 2.0 eV less than the first, on average. That is, roughly and within bounds of our own, how much more weakly a molecule could bind and still be taken up and stay at 200 °C.", "molecules": 3, "per_nm2": 1.9, "count_by_each_method_among_the_listed_coverages": {"r²SCAN+rVV10": 3, "rev-vdW-DF2": 3, "optB88-vdW": 3, "RPBE": 2}}, "values": [{"quantity": "the energy of adding the first molecule", "eV": {"r²SCAN+rVV10": -2.43, "rev-vdW-DF2": -1.93, "optB88-vdW": -1.91, "RPBE": 1.03}, "agreement": "The slab's 3 methods with dispersion agree on the sign, and span 0.52 eV, or 21% of r²SCAN+rVV10's value. RPBE, without dispersion, has the opposite sign to r²SCAN+rVV10."}, {"quantity": "the mean energy of adding a molecule, up to the full layer", "eV": {"r²SCAN+rVV10": -1.66, "rev-vdW-DF2": -1.18, "optB88-vdW": -1.34, "RPBE": 2.03}, "agreement": "The slab's 3 methods with dispersion agree on the sign, and span 0.48 eV, or 29% of r²SCAN+rVV10's value. RPBE, without dispersion, has the opposite sign to r²SCAN+rVV10."}], "notes": ["On a 3×3 mesh of k-points, r²SCAN+rVV10 moves the first molecule's energy by +0.07 eV (3%).", "On a 3×3 mesh of k-points, r²SCAN+rVV10 moves the full layer's mean energy by +0.02 eV (1%)."], "structure": {"about": "The full layer as r²SCAN+rVV10 relaxed it, in Å, without the hydrogens on carbon. The vacuum lies along +z.", "cell_in_the_plane": [[13.49, 0.0], [-6.74, 11.68]], "molecules": ["C 13.84 -4.73 15.66; C 12.86 -3.62 16.04; C 13.44 -2.78 17.19; C 11.58 -4.31 16.49; C 12.67 -2.69 14.83; O 13.68 -2.04 14.42; C 11.36 -2.42 14.32; C 10.93 -0.94 14.42; O 11.79 0.06 14.38; C 9.77 -0.72 15.41; C 8.72 -1.82 15.48; C 9.09 0.56 14.99; C 10.38 -0.56 16.82", "C 2.99 -0.81 17.16; C 4.03 -1.63 16.39; C 3.36 -2.95 15.98; C 5.23 -1.91 17.29; C 4.49 -1.04 15.06; O 5.43 -1.64 14.47; C 3.90 0.16 14.53; C 4.89 1.30 14.49; O 6.19 1.08 14.32; C 4.62 2.40 15.56; C 5.21 3.74 15.15; C 5.39 1.94 16.82; C 3.15 2.60 15.90", "C -3.46 5.44 17.10; C -3.55 4.13 16.35; C -5.01 3.89 15.94; C -3.07 2.98 17.25; C -2.75 4.11 15.04; O -2.79 3.04 14.39; C -1.93 5.19 14.60; C -0.48 4.84 14.54; O -0.07 3.59 14.35; C 0.40 5.58 15.58; C 1.84 5.67 15.11; C 0.35 4.73 16.86; C -0.06 6.99 15.92"], "atoms_of_the_face_that_they_are_bonded_to": "Ru 12.13 0.70 12.39; Ru 6.68 0.81 12.33; Ru 4.00 0.83 12.50; Ru 10.78 3.10 12.30; Ru 0.01 3.14 12.35; Ru -1.33 5.46 12.53; Ru 6.81 10.10 12.31; Ru 4.04 10.09 12.40; Ru -1.32 10.08 12.33"}, "run_times": ["search for a layer's packing with the learned potential PET-MAD and D3(BJ), 4 runs (132 to 228 atoms): 461 to 1,549 s each on 32 vCPUs (AMD EPYC).", "r²SCAN+rVV10 relaxation, with the learned potential PET-MAD choosing the steps, 3 runs (100 to 164 atoms): 104 to 1,467 s each on 16 vCPUs (AMD EPYC, Intel Xeon).", "r²SCAN+rVV10 single point, with a search for lower electronic states, 7 runs (100 to 228 atoms): 1,568 to 6,086 s each on 16 vCPUs (AMD EPYC, Intel Xeon).", "anneals by molecular dynamics, and relaxations with a learned potential, and not DFT, 4 runs (132 to 228 atoms): 58 to 156 s each on one shared H100.", "r²SCAN+rVV10 start of a relaxation, with the learned potential PET-MAD choosing the steps, 20 runs (132 to 228 atoms): 141 to 1,873 s each on 16 vCPUs (AMD EPYC, Intel Xeon).", "r²SCAN+rVV10 relaxation of a molecule in the DFT code, with the learned potential PET-MAD choosing the steps (33 atoms): 61 s on 16 vCPUs (Intel Xeon).", "r²SCAN+rVV10 single point of a molecule in the DFT code, with a search for lower electronic states (33 atoms): 50 s on 16 vCPUs (AMD EPYC).", "r²SCAN+rVV10 relaxation of a molecule in the DFT code, with the learned potential PET-MAD choosing the steps (2 atoms): 11 s on 8 vCPUs (AMD EPYC).", "r²SCAN+rVV10 single point of a molecule in the DFT code, with a search for lower electronic states (2 atoms): 20 s on 8 vCPUs (AMD EPYC).", "search for a layer's weakest molecule with the learned potential PET-MAD and D3(BJ) (196 atoms): 71 s on 16 vCPUs (Intel Xeon).", "rev-vdW-DF2 single point, with a search for lower electronic states, 6 runs (100 to 228 atoms): 755 to 3,795 s each on 16 vCPUs (AMD EPYC, Intel Xeon).", "optB88-vdW single point, with a search for lower electronic states, 6 runs (100 to 228 atoms): 708 to 2,496 s each on 16 vCPUs (AMD EPYC, Intel Xeon).", "RPBE single point, with a search for lower electronic states, 6 runs (100 to 228 atoms): 720 to 3,152 s each on 16 vCPUs (AMD EPYC, Intel Xeon).", "rev-vdW-DF2 single point of a molecule in the DFT code, with a search for lower electronic states (33 atoms): 84 s on 16 vCPUs (Intel Xeon).", "optB88-vdW single point of a molecule in the DFT code, with a search for lower electronic states (33 atoms): 25 s on 16 vCPUs (AMD EPYC).", "RPBE single point of a molecule in the DFT code, with a search for lower electronic states (33 atoms): 21 s on 16 vCPUs (AMD EPYC).", "rev-vdW-DF2 single point of a molecule in the DFT code, with a search for lower electronic states (2 atoms): 18 s on 8 vCPUs (AMD EPYC).", "optB88-vdW single point of a molecule in the DFT code, with a search for lower electronic states (2 atoms): 16 s on 8 vCPUs (AMD EPYC).", "RPBE single point of a molecule in the DFT code, with a search for lower electronic states (2 atoms): 9 s on 8 vCPUs (AMD EPYC).", "r²SCAN+rVV10 single point, with a search for lower electronic states, 3 runs (100 to 196 atoms): 1,079 to 3,774 s each on 32 vCPUs (AMD EPYC, Intel Xeon)."]}